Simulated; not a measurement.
{"formula": "SrF2", "space_group": "Fm-3m", "property": "the optical frequencies, with the atoms that move in each", "method": {"name": "lattice dynamics at Γ, starting from the crystal as relaxed in vdW-DF3-opt2", "program": "VASP 6.6.1", "run_in": "vdW-DF3-opt2", "as_run": ["VASP calculated the vibrations at Γ from displacements in vdW-DF3-opt2, for the relaxed crystal."], "in_general": "The harmonic frequencies at the zone centre of the primitive cell are calculated in the ground state's own method and magnetic order, for a metal or an insulator. They leave out the longitudinal shift, anharmonicity and the rest of the zone, so they can't show that a crystal is stable. Against 15 or more crystals' measurements, r²SCAN's and HSE06's highest frequency was typically 2 or 3% off, more if soft. Our DFT code gives the force constants, or VASP the forces on displaced atoms, from which our own scripts take them. The scripts impose the crystal's symmetry and the acoustic sum rule, and find the modes."}, "notes": ["VASP calculated the vibrations at Γ from displacements in vdW-DF3-opt2, for the relaxed crystal."], "values": {"lowest_optical_vibration_at_Γ_in_cm⁻¹": 220, "highest_vibration_at_Γ_without_the_longitudinal_shift_in_cm⁻¹": 288}, "structure": {"cell": {"a": 5.787}, "sites": [["Sr", "4a", 0, 0, 0], ["F", "8c", 0.25, 0.25, 0.25]], "relaxed_in": "vdW-DF3-opt2", "starting_structure": "a measured one from the Crystallography Open Database"}, "notes_on_the_results": {"notes": ["Optical vibrations at Γ in cm⁻¹, each with the element that has the largest share of its kinetic energy: 220 (×3, 70% F), 288 (×3, 100% F). In a polar crystal these are the transverse frequencies.", "Each element's frequency in cm⁻¹, if one of its atoms moved in every primitive cell, all in step, with the other atoms held, as a root mean square over sites and directions: Sr 121 and F 242. The root mean square of all the frequencies at Γ, with the three acoustic ones as zero, is 209 cm⁻¹."]}, "run_times": {"this_calculation": ["VASP, vdW-DF3-opt2 forces in one displaced cell for Γ phonons, 2 runs (3 atoms, 6×6×6 k-mesh): 43 to 50 s each on 16 vCPUs (AMD EPYC)."]}}